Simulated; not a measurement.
{"formula": "Y4C7", "space_group": "P2_1/c", "property": "point defect", "of": {"defect": "Y vacancy", "site": ["Y", "4e", 0.1247, 0.0392, 0.3817]}, "method": {"name": "HSE06 supercell at one k-point, with the atoms held where r²SCAN left them after a search in PBEsol, and corrected for its size", "program": "VASP 6.6.1, with our DFT code for the band gap and the permittivities, and pydefect 0.10.1 for the correction"}, "notes": ["A shallow level's depth isn't the hybrid's own, since the model takes its mass and permittivity from the study in r²SCAN.", "The remaining notes are on the crystal's structure and ground state.", "In an intermetallic compound, boride, carbide or silicide of a transition metal, the gap in r²SCAN can be too wide as well as too narrow."], "caution": "Some of these results are doubtful; see the notes after them.", "values": {"host_band_gap_eV": 1.18, "stable_charges": [0, -1, -2, -3], "transition_levels": [{"charges": "0/-1", "above_valence_band_eV": 0.0, "below_conduction_band_eV": 1.18, "kind": "shallow acceptor"}, {"charges": "-1/-2", "above_valence_band_eV": 0.03, "below_conduction_band_eV": 1.15, "kind": "shallow acceptor"}, {"charges": "-2/-3", "above_valence_band_eV": 0.07, "below_conduction_band_eV": 1.11, "kind": "shallow acceptor"}]}, "structure": {"cell": {"a": 3.708, "b": 12.607, "c": 13.778, "beta": 98.74}, "sites": [["Y", "4e", 0.1247, 0.0392, 0.3817], ["Y", "4e", 0.1326, 0.1959, 0.7896], ["Y", "4e", 0.2642, 0.7373, 0.4924], ["Y", "4e", 0.3008, 0.015, 0.1077], ["C", "4e", 0.1674, 0.6405, 0.3243], ["C", "4e", 0.2084, 0.1169, 0.95], ["C", "4e", 0.2456, 0.1101, 0.5484], ["C", "4e", 0.3033, 0.6515, 0.243], ["C", "4e", 0.3749, 0.671, 0.1521], ["C", "4e", 0.4099, 0.5837, 0.7714], ["C", "4e", 0.4147, 0.1043, 0.6396]], "relaxed_in": "r²SCAN", "starting_structure": "a calculated one from the Materials Project"}, "ground_state": {"method": "r²SCAN", "program": "our DFT code", "energy_above_hull_meV_per_atom": 0, "magnetic_order": "none"}, "notes_on_the_results": {"notes": ["Charges from +3 to −3 were calculated, in a supercell of 132 atoms whose images lie 11.1 Å apart. There, at one mean-value k-point, away from Γ, VASP relaxed twelve defect structures with PBEsol, and then, with r²SCAN, the best at each charge that the defect held. A relaxation stops, often at its first step in the second functional, once it is predicted to gain under 4 meV more in the first or 8 meV in the second, and that gain is counted. One that runs out of steps may have up to 50 meV left. The size correction (after Kumagai and Oba) uses a static permittivity of 27 to 36 by axis. Of three sites it is on the one that is lowest at a charge of +1, by 0.24 and 0.67 eV in PBEsol. Its other charges were started only there, and on another site its levels may differ. Of the four sites that Y has, only three were calculated.", "VASP then ran HSE06 on two of the defect's structures and on the perfect cell, with the atoms held. Those are the states that were stable in r²SCAN or might become so, and the hybrid hasn't tested any other charge. The valence-band top is the perfect cell's highest level, moved by r²SCAN's step from its k-point to the true top, and the gap of 1.2 eV is HSE06's by our DFT code.", "As the Fermi level rises through the gap, the defect's charge goes from 0 to −1, then −2, then −3. (0/−1) is shallow: no deeper state of its hole was found, and a hydrogen-like model with a calculated band mass of 0.6 free-electron masses binds it by under 0.01 eV. (−1/−2) is shallow: no deeper state of its hole was found, and a hydrogen-like model with a calculated band mass of 0.6 free-electron masses binds it by roughly 0.031 eV. (−2/−3) is shallow: no deeper state of its hole was found, and a hydrogen-like model with a calculated band mass of 0.6 free-electron masses binds it by roughly 0.07 eV. No positive state was found to be stable in the gap.", "Counting from the valence-band top, the study from r²SCAN's energies, in the same gap, has (0/−1) shallow, under 0.01 eV from the valence-band top by a hydrogen-like model; (−1/−2) shallow, about 0.031 eV from the valence-band top by a hydrogen-like model; (−2/−3) shallow, about 0.07 eV from the valence-band top by a hydrogen-like model.", "At a charge of −3, its 8 nearest C (at first 2.44 to 2.68 Å away) move by up to 0.4 Å outwards and 0.1 Å inwards.", "In HSE06 some of the charge is in a band at a charge of −2, so that state is left out.", "These further numbers aren't settled. A state at a charge of −2 isn't counted, since some of the charge is in a band. If it is counted, then by HSE06's own states, at −2 and −3, (−2/−3) lies 0.10 eV above the valence-band top. The energy of so spread a hole depends on the cell. At its one k-point, the perfect crystal's highest filled level lies 0.18 eV below the valence-band top, and the hole gains up to 0.07 eV by exchange with itself."], "on_the_method": {"known_error": "This sort of defect wasn't checked systematically, but donors' levels deeper than 0.1 eV were 0.3 eV from measured ones on average, and anion vacancies' 0.5 eV."}}, "run_times": {"this_property": ["Our DFT code, r²SCAN single point (44 atoms, 16 k-points): 45 s on 4 vCPUs (Intel Xeon Platinum 8259CL).", "Our DFT code, HSE06 single point with band energies (44 atoms, 28 k-points, bands at 6 k-points): 8.2 min on 32 vCPUs (AMD EPYC).", "Our DFT code, r²SCAN single point with band energies (44 atoms, 32 k-points, bands at 4 k-points): 17 s on 16 vCPUs (AMD EPYC).", "Our DFT code, r²SCAN DFPT Γ-point phonons, permittivity and Born charges with their ground state (44 atoms, 40 k-points, further k-points of its own for the field's response): 7.5 min on 16 vCPUs (AMD EPYC).", "pydefect, finite-size charge corrections, 25 runs: 2 to 6 s each on 4 vCPUs, summing to 98 s.", "Its runs, timed or not, include those on the perfect crystal, and the semilocal search for the defect's structures."]}}